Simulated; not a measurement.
{"material": "amorphous SiO₂/largely crystalline HfO₂ with an oxide layer of 50% Ra and 50% Th", "family": "dipole layers between amorphous silica and largely crystalline hafnia", "design": {"dopant": "Ra", "codopant": "Th", "share": 50}, "added_cations_1e14_per_cm2": {"Ra": 3.63, "Th": 3.63}, "method": "Learned potentials made this structure. NEP89 quenched the two films, and PET-MAD relaxed them, and then, with every mass set to 25 u, melted the middle of the stack at 5000 K, held it at 3200 K for 4.5 ps, cooled it to 1400 K in 9 ps and then to 100 K, and relaxed it. r²SCAN at 500 eV (PAW, Γ point, dipole correction) then relaxed it for up to 12 steps, towards 0.12 eV/Å. Atoms tagged 0 stayed where the potentials put them, and those tagged 2 moved as one body. The undoped stacks' and crystalline oxides' values were calculated beforehand in the DFT code, with the same PAW files. A threshold shift is the vacuum step of a blank, which is the same stack with a layer of HfO₂, less this stack's.", "check_against_measurements": "This method missed its check: for six elements, differences between mean shifts were 0.32 V off, where 0.25 was allowed and predicting no change gives 0.44. That supports a large change's direction, and not its size. The other quantities are unchecked. No measured shift was compared for Ra. No measured shift was compared for Th.", "limits": "There is no silicon channel, gate metal or fixed charge, and the layer was put at the interface by hand. The potentials have no explicit long-range electrostatics. PET-MAD's energies favour large dipoles more than r²SCAN's do, so it probably exaggerates differences between layers. The slab's free faces can set its gap. The melt's height is fixed by an assumed volume for each oxide, which the added thickness mostly repeats.", "note": "This is one small glass. Its step scatters from glass to glass by 0.6 to 1.2 V, depending on the layer, so only the mean of many is a prediction. A state's shares are as the DFT code divides it among the atoms, and another division would give other shares.", "zero_of_the_shifts": "The blank only adds HfO₂ to HfO₂, which should shift nothing, yet its vacuum step lies 0.26 ± 0.05 V from that of the stack with no layer, for an unknown cause. So the zero of these shifts is unsure by about that much, and those from the blank were mostly more negative than the measured ones.", "threshold_shift_of_all_cells_V": {"mean": -0.759, "standard_error": 0.076, "cells": 128, "mean_from_the_stack_with_no_layer": -0.494}, "r2SCAN": {"vacuum_step_hafnia_less_silica_eV": -0.066, "slab_gap_eV": 3.976, "highest_filled_state_shares": {"O": 0.95, "Si": 0.0, "Hf": 0.05, "Ra": 0.0, "Th": 0.0}, "lowest_empty_state_shares": {"O": 0.63, "Si": 0.2, "Hf": 0.06, "Ra": 0.03, "Th": 0.08}, "threshold_shift_V": -1.552, "largest_force_left_eV_per_angstrom": 0.079, "dopants": {"Ra": {"effective_coordination_number": 7.1, "oxygen_bond_angstrom": 2.857, "share_of_its_oxygens_on_Si": 0.3, "share_of_its_oxygens_on_Hf": 0.81}, "Th": {"effective_coordination_number": 5.9, "oxygen_bond_angstrom": 2.361, "share_of_its_oxygens_on_Si": 0.64, "share_of_its_oxygens_on_Hf": 0.45}}, "Si_O_Si_bridges": 37, "oxygens_on_one_Si": 21, "O_O_bonds": 0}, "structure_from_the_learned_potentials": {"cell_angstrom": [10.5, 10.5, 30.0], "elements": "O O O O Si O Si O O O O O Si O O Si Si Si O Si Si O O O Si O Si O O Si O O O Si O O O O O Si Si O O Si O O O O O Si Si O O O O O O Si Si O Si O O O Si Si O O Si O O Si O O Hf Hf O O O O O O O O O Hf Hf O Hf O Hf Hf Hf Hf O O Hf O Hf O O O O O O O O Hf Hf O Hf Hf Hf O O O Hf O O O O O O Hf O Hf O O O O O O Hf Hf O O O Hf O O O O Hf Hf O Ra O O Ra O O Ra Th O O Th Ra O O Th O Th O O", "tags": "10110000110111101011100100001110110111110001000101110100000011100101001011211212112221121211122221221211121222221122222121121111121221211112221211111111111111111111", "positions_angstrom": [[4.08, 5.879, 10.821], [8.443, 6.073, 7.892], [9.257, 7.023, 12.751], [4.614, 9.318, 11.438], [9.724, 2.888, 8.373], [2.887, 0.908, 8.078], [4.263, 3.494, 7.046], [10.034, 6.24, 5.882], [10.047, 6.592, 10.055], [0.426, 9.817, 10.126], [4.219, 4.968, 6.379], [7.6, 7.036, 10.582], [3.367, 1.812, 9.353], [7.115, 4.61, 14.966], [10.004, 6.357, 15.135], [7.697, 0.242, 5.903], [2.382, 0.861, 14.869], [8.454, 5.959, 6.259], [6.174, 0.734, 12.234], [3.758, 4.955, 12.154], [5.667, 4.293, 14.308], [3.634, 6.554, 8.24], [2.22, 6.694, 6.076], [2.603, 0.878, 16.482], [1.938, 1.7, 6.991], [7.77, 4.581, 5.668], [6.352, 8.117, 6.162], [4.83, 7.526, 6.018], [9.666, 1.741, 9.579], [5.538, 0.016, 10.897], [0.155, 1.204, 11.938], [3.028, 2.708, 6.29], [8.869, 8.525, 8.939], [8.624, 6.804, 9.351], [8.655, 2.882, 7.186], [2.85, 2.447, 14.604], [6.689, 7.377, 13.07], [3.128, 3.507, 11.932], [1.927, 1.725, 10.205], [0.444, 1.006, 10.354], [7.491, 9.409, 8.546], [9.236, 10.458, 5.459], [0.541, 7.594, 7.977], [0.354, 5.153, 10.123], [6.641, 9.567, 5.43], [3.904, 3.24, 8.638], [10.012, 4.357, 9.008], [6.71, 9.959, 9.838], [6.643, 8.289, 7.745], [2.99, 6.398, 9.706], [7.939, 7.732, 12.109], [2.337, 7.722, 10.338], [7.672, 0.173, 7.537], [9.34, 8.938, 14.702], [0.144, 10.117, 7.744], [0.609, 8.67, 5.576], [5.844, 3.1, 6.874], [0.024, 8.908, 8.825], [0.727, 7.261, 6.376], [7.322, 1.73, 5.351], [10.05, 7.588, 14.07], [0.239, 4.499, 11.548], [1.84, 5.269, 9.551], [1.306, 0.767, 5.819], [0.179, 10.134, 6.114], [5.86, 7.837, 14.408], [0.671, 2.4, 7.792], [8.312, 9.306, 12.061], [3.73, 6.478, 6.643], [7.495, 7.1, 5.617], [4.611, 1.122, 10.107], [7.357, 3.101, 6.257], [10.422, 6.893, 18.612], [6.186, 9.39, 14.638], [7.417, 7.061, 24.221], [6.244, 3.272, 20.673], [2.762, 3.408, 17.576], [8.565, 1.811, 24.649], [2.651, 5.795, 13.019], [8.891, 3.562, 22.836], [10.189, 1.67, 20.998], [3.418, 10.477, 13.981], [3.315, 5.307, 24.646], [0.918, 3.558, 22.643], [0.878, 8.81, 24.602], [7.116, 2.013, 16.587], [0.803, 0.048, 20.37], [8.566, 8.809, 24.649], [4.075, 2.805, 16.258], [6.166, 3.563, 22.636], [0.706, 7.224, 20.459], [6.284, 5.506, 16.975], [6.213, 6.83, 20.498], [7.418, 3.561, 24.222], [3.321, 8.814, 24.645], [6.125, 8.812, 24.59], [4.757, 8.813, 23.116], [2.085, 1.188, 19.373], [10.009, 8.811, 23.127], [3.32, 1.811, 24.645], [10.131, 8.869, 20.949], [3.637, 3.561, 22.828], [7.512, 1.043, 14.845], [7.749, 3.871, 19.441], [2.11, 8.83, 20.085], [3.641, 7.062, 22.836], [7.949, 6.806, 19.707], [4.756, 1.813, 23.116], [7.42, 0.06, 24.222], [0.876, 1.812, 24.604], [10.008, 1.812, 23.128], [2.17, 3.56, 24.226], [8.833, 1.976, 19.507], [2.346, 6.171, 19.747], [8.89, 7.064, 22.831], [6.12, 5.312, 24.593], [2.17, 7.061, 24.227], [6.167, 7.06, 22.634], [0.919, 7.064, 22.642], [0.777, 0.871, 14.6], [3.64, 0.064, 22.829], [5.223, 5.166, 20.979], [4.65, 2.153, 20.829], [2.175, 0.061, 24.228], [0.708, 3.923, 15.592], [9.219, 5.294, 19.078], [9.442, 3.146, 13.758], [7.416, 1.716, 20.813], [10.18, 5.475, 20.92], [0.873, 5.315, 24.594], [5.369, 6.436, 18.582], [8.563, 5.314, 24.646], [4.754, 5.311, 23.118], [5.48, 0.624, 14.128], [6.124, 1.814, 24.589], [4.993, 8.416, 20.506], [3.309, 8.238, 17.47], [9.253, 4.387, 15.3], [5.206, 1.095, 16.323], [8.893, 0.061, 22.836], [0.919, 0.06, 22.647], [6.168, 0.06, 22.636], [3.538, 7.601, 19.199], [10.004, 5.314, 23.122], [5.84, 3.463, 17.346], [2.326, 6.398, 15.894], [1.08, 8.039, 13.749], [4.63, 4.796, 15.539], [8.79, 8.705, 17.385], [10.298, 3.479, 18.85], [8.26, 5.461, 17.201], [2.244, 3.646, 20.376], [2.945, 8.22, 12.444], [6.301, 7.108, 15.796], [10.113, 0.465, 18.684], [1.149, 3.246, 13.074], [4.56, 0.269, 19.034], [5.234, 4.884, 12.898], [4.292, 7.609, 14.132], [9.105, 0.394, 13.465], [8.978, 2.795, 16.581], [0.816, 2.186, 17.227], [7.511, 0.972, 18.157], [5.479, 2.698, 14.42]]}, "structure_after_r2SCAN": {"cell_angstrom": [10.5, 10.5, 30.0], "elements": "O O O O Si O Si O O O O O Si O O Si Si Si O Si Si O O O Si O Si O O Si O O O Si O O O O O Si Si O O Si O O O O O Si Si O O O O O O Si Si O Si O O O Si Si O O Si O O Si O O Hf Hf O O O O O O O O O Hf Hf O Hf O Hf Hf Hf Hf O O Hf O Hf O O O O O O O O Hf Hf O Hf Hf Hf O O O Hf O O O O O O Hf O Hf O O O O O O Hf Hf O O O Hf O O O O Hf Hf O Ra O O Ra O O Ra Th O O Th Ra O O Th O Th O O", "tags": "10110000110111101011100100001110110111110001000101110100000011100101001011211212112221121211122221221211121222221122222121121111121221211112221211111111111111111111", "positions_angstrom": [[4.009, 5.823, 10.831], [8.443, 6.073, 7.892], [9.324, 6.89, 12.654], [4.644, 9.15, 11.29], [9.724, 2.888, 8.373], [2.887, 0.908, 8.078], [4.263, 3.494, 7.046], [10.034, 6.24, 5.882], [10.081, 6.563, 10.05], [0.417, 9.8, 10.11], [4.219, 4.968, 6.379], [7.611, 6.958, 10.547], [3.356, 1.816, 9.381], [7.314, 4.417, 14.724], [10.071, 6.153, 15.032], [7.697, 0.242, 5.903], [2.417, 0.361, 14.719], [8.454, 5.959, 6.259], [6.145, 0.622, 12.146], [3.879, 4.68, 12.038], [5.86, 4.156, 14.078], [3.634, 6.554, 8.24], [2.22, 6.694, 6.076], [2.413, -0.064, 16.268], [1.938, 1.7, 6.991], [7.77, 4.581, 5.668], [6.352, 8.117, 6.162], [4.83, 7.526, 6.018], [9.637, 1.716, 9.538], [5.504, -0.081, 10.834], [0.137, 1.154, 11.871], [3.028, 2.708, 6.29], [8.873, 8.512, 8.922], [8.659, 6.775, 9.348], [8.655, 2.882, 7.186], [2.986, 1.932, 14.656], [6.771, 7.267, 13.041], [3.353, 3.223, 11.652], [1.883, 1.701, 10.167], [0.414, 0.978, 10.311], [7.491, 9.409, 8.546], [9.236, 10.458, 5.459], [0.541, 7.594, 7.977], [0.382, 5.114, 10.133], [6.641, 9.567, 5.43], [3.904, 3.24, 8.638], [10.012, 4.357, 9.008], [6.728, 9.947, 9.82], [6.643, 8.289, 7.745], [2.954, 6.356, 9.682], [8.002, 7.634, 12.071], [2.302, 7.658, 10.338], [7.672, 0.173, 7.537], [9.482, 8.754, 14.612], [0.144, 10.117, 7.744], [0.609, 8.67, 5.576], [5.844, 3.1, 6.874], [0.024, 8.908, 8.825], [0.727, 7.261, 6.376], [7.322, 1.73, 5.351], [10.148, 7.391, 13.976], [0.376, 4.429, 11.544], [1.832, 5.221, 9.456], [1.306, 0.767, 5.819], [0.179, 10.134, 6.114], [5.975, 7.67, 14.415], [0.671, 2.4, 7.792], [8.372, 9.198, 11.985], [3.73, 6.478, 6.643], [7.495, 7.1, 5.617], [4.582, 1.03, 10.055], [7.357, 3.101, 6.257], [10.697, 6.258, 18.401], [6.118, 9.249, 14.601], [7.667, 6.444, 24.017], [6.434, 2.657, 20.457], [2.919, 2.876, 17.387], [8.815, 1.194, 24.445], [2.77, 5.249, 13.09], [9.141, 2.946, 22.632], [10.447, 1.074, 20.814], [3.456, 10.104, 13.725], [3.565, 4.691, 24.442], [1.167, 2.942, 22.439], [1.128, 8.194, 24.398], [7.287, 1.72, 16.521], [0.984, -0.546, 20.145], [8.816, 8.192, 24.445], [4.298, 2.769, 16.041], [6.416, 2.946, 22.432], [0.956, 6.622, 20.249], [6.514, 5.257, 16.778], [6.481, 6.263, 20.346], [7.668, 2.944, 24.018], [3.571, 8.198, 24.441], [6.375, 8.196, 24.386], [5.007, 8.196, 22.912], [2.157, 0.647, 19.039], [10.259, 8.195, 22.923], [3.57, 1.195, 24.441], [10.352, 8.266, 20.719], [3.886, 2.944, 22.624], [7.472, 0.901, 14.688], [7.964, 3.262, 19.21], [2.334, 8.304, 19.932], [3.891, 6.445, 22.632], [8.212, 6.227, 19.539], [5.006, 1.196, 22.911], [7.67, -0.557, 24.018], [1.126, 1.196, 24.4], [10.258, 1.195, 22.924], [2.42, 2.943, 24.022], [9.032, 1.4, 19.378], [2.628, 5.636, 19.608], [9.14, 6.448, 22.627], [6.37, 4.695, 24.389], [2.42, 6.444, 24.022], [6.417, 6.443, 22.43], [1.169, 6.447, 22.438], [0.854, 0.624, 14.337], [3.89, -0.553, 22.625], [5.486, 4.575, 20.77], [4.89, 1.508, 20.574], [2.425, -0.556, 24.023], [0.914, 3.709, 15.332], [9.449, 4.704, 18.904], [9.59, 2.916, 13.611], [7.705, 1.204, 20.751], [10.416, 4.882, 20.717], [1.123, 4.699, 24.39], [5.638, 5.996, 18.445], [8.813, 4.697, 24.441], [5.004, 4.694, 22.914], [5.48, 0.491, 14.018], [6.374, 1.197, 24.385], [5.261, 7.86, 20.454], [3.668, 7.78, 17.428], [9.446, 4.1, 15.189], [5.233, 0.99, 16.13], [9.143, -0.556, 22.632], [1.169, -0.557, 22.442], [6.418, -0.556, 22.432], [3.82, 7.1, 19.158], [10.254, 4.698, 22.917], [6.044, 3.236, 17.156], [2.339, 6.155, 15.801], [1.204, 7.752, 13.635], [4.872, 4.694, 15.365], [8.953, 8.123, 17.33], [10.505, 2.881, 18.66], [8.474, 5.011, 17.029], [2.517, 3.068, 20.197], [3.14, 7.944, 12.437], [6.608, 6.973, 15.749], [10.224, -0.128, 18.491], [1.328, 3.062, 13.021], [4.528, -0.265, 18.413], [5.408, 4.745, 12.665], [4.429, 7.29, 14.148], [9.189, 0.258, 13.428], [9.173, 2.365, 16.343], [1.031, 1.602, 17.104], [7.596, 0.539, 17.99], [5.486, 2.597, 14.15]]}, "run_times": ["melt and quench of 2 cells with the learned potential PET-MAD, 64 runs (164 atoms): 2,146 to 8,077 s each on 4 vCPUs (AMD EPYC, Intel Xeon).", "r²SCAN relaxation, 128 runs (164 atoms): 296 to 2,464 s each on 16 vCPUs (AMD EPYC, Intel Xeon).", "HSE06 single point, 4 runs (164 atoms): 992 to 1,272 s each on 16 vCPUs (Intel Xeon)."]}